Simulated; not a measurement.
{"formula": "Ba2MnF6", "space_group": "P-3m1", "property": "dielectric response", "method": {"name": "r²SCAN+U (U = 1.7 eV on Mn) finite displacements for the vibrations and the Born charges, by forces and Berry phases, and HSE06 perturbation theory for the electronic permittivity, at 0 K, in its magnetic order and averaged over that order's domains", "program": "dft", "known_error": "In our tests of this method on magnetic insulators in which HSE06 gave a value, most of them with a U, the electronic permittivity was typically 5% from the measured one (12 crystals, whose mean errors reached 10%), and the static one typically 7% (15, many measured at room temperature, whose mean errors reached 21%)."}, "notes": ["Perturbation theory here doesn't take r²SCAN with spin, so the electronic permittivity is HSE06's, on the same structure.", "The indices and the reflectance, at normal incidence, hold well below the gap and above the vibrations, and the polarisability is by Clausius and Mossotti's relation. A single permittivity is a mean over directions, and the single index and the reflectance follow from the mean electronic permittivity. The principal indices are listed lowest first, and the birefringence is their spread.", "Tensors have x along a and y in the plane of a and b, and a Born tensor is that of the atom at its site's listed position, with a row for each direction of the field.", "The listed frequencies are harmonic, at Γ and transverse, with each degenerate set given once, and a negative one is imaginary. Stability away from Γ wasn't calculated.", "The remaining notes are on the crystal's structure and ground state.", "In our tests on five chlorides and bromides, the gap in r²SCAN with a U was up to 1.5 eV too narrow. We have tested no fluoride, whose gap may be several eV too narrow.", "r²SCAN+U can choose the wrong magnetic order, or give one to a crystal that really has none."], "caution": "The crystal's structure or ground state is in some doubt; see the notes after the results.", "structure": {"cell": {"a": 5.949, "c": 4.426}, "sites": [["Ba", "2d", "1/3", "2/3", 0.2677], ["Mn", "1a", 0, 0, 0], ["F", "6i", 0.1768, 0.8232, 0.7619]], "relaxed_in": "r²SCAN+U (U = 1.7 eV on Mn)", "starting_structure": "a calculated one from the Alexandria database"}, "values": {"static_permittivity": null, "electronic_permittivity": 2.48, "ionic_permittivity": null, "refractive_index": 1.57, "principal_refractive_indices": [1.573, 1.573, 1.577], "birefringence": 0.004, "reflectance_below_the_gap": 0.05, "electronic_polarisability_Å3_per_formula_unit": 10.7, "static_permittivity_tensor": null, "electronic_permittivity_tensor": [[2.47, 0, 0], [0, 2.47, 0], [0, 0, 2.49]], "born_charges_e": [{"site": "Ba", "mean": 2.71, "tensor": [[2.58, 0, 0], [0, 2.58, 0], [0, 0, 2.96]]}, {"site": "Mn", "mean": 2.3, "tensor": [[2.46, 0, 0], [0, 2.46, 0], [0, 0, 1.98]]}, {"site": "F", "mean": -1.29, "tensor": [[-1.31, 0.08, 0.2], [0.08, -1.23, -0.12], [0.19, -0.11, -1.32]]}], "infrared_active_frequencies_cm-1": [93, 125, 187, 215, 225, 366, 378], "permittivity_that_each_adds": null, "other_optical_frequencies_cm-1": [-93, 89, 107, 147, 157, 217, 275, 279, 441], "highest_polar_longitudinal_frequency_cm-1": 443}, "ground_state": {"method": "r²SCAN+U", "program": "dft", "energy_above_hull_meV_per_atom": 12, "magnetic_order": "antiferromagnetic", "kind_of_order_is_decided_in_this_method": false}, "notes_on_the_results": {"notes": ["The static permittivity is too unsure to count as a result. A vibration at Γ is imaginary, at 93i cm⁻¹, so in r²SCAN+U the crystal would distort, unless zero-point motion or heat holds it. The ions' response holds only at a minimum. Moving the atoms along the vibration at 93i cm⁻¹ would lower the space group to P-3. As calculated, the static permittivity would be 20.0 in the plane of a and b and 10.1 along c, with a mean of 16.7.", "The lowest optical vibration's kinetic energy is 100% F, and the highest one's 100% F.", "The structure's symmetry forbids piezoelectricity.", "For comparison, the crystal was relaxed again and calculated wholly in PBEsol, with a U of 3.9 eV on Mn. Its volume there is 1.5% smaller. Its gap on the k-mesh is then 4.73 eV. That gives a mean electronic permittivity of 2.74 and no firm static one, with the lowest vibration at 108i cm⁻¹. That relaxation, and any run in PBEsol with phonons or Berry phases, count in this record's times, but not in its values.", "The remaining notes are on the crystal's structure and ground state.", "The magnetic order is undecided, since the lowest states are too close to rank with confidence.", "The gap depends on the order: in r²SCAN+U and on the same k-points, another state, with a net moment of 5.0 μB per formula unit, has a gap that is 0.17 eV narrower."]}, "run_times": {"this_property": ["r²SCAN+U finite-difference Γ-point phonons with their ground state (18 atoms, 36 k-points, spin-polarised): 95 s on 16 vCPUs (AMD EPYC).", "r²SCAN+U single point with Berry-phase polarisation, 17 runs (18 atoms, 4×4×4 k-mesh, spin-polarised): 8 to 23 s each on 16 vCPUs (AMD EPYC), summing to 4.9 min.", "HSE06 single point (18 atoms, 16 k-points, spin-polarised): 17 s on 16 vCPUs (AMD EPYC).", "HSE06 DFPT permittivity and Born charges with their ground state (18 atoms, 16 k-points, further k-points of its own for the field's response, spin-polarised): 1.9 min on 32 vCPUs (AMD EPYC).", "PBEsol+U single point (18 atoms, 36 k-points, spin-polarised): 12 s on 4 vCPUs (AMD EPYC).", "PBEsol+U single point (18 atoms, 160 k-points, spin-polarised): 10 s on 16 vCPUs (AMD EPYC).", "PBEsol+U relaxation (18 atoms, 36 k-points, spin-polarised, 5 steps): 8 s on 16 vCPUs (AMD EPYC).", "PBEsol+U single point with band energies, 2 runs (18 atoms, 160 k-points, spin-polarised): 11 s (bands at 25 k-points) and 23 s (bands at 86 k-points) on 16 vCPUs (AMD EPYC).", "PBEsol+U DFPT Γ-point phonons, permittivity and Born charges with their ground state (18 atoms, 36 k-points, further k-points of its own for the field's response, spin-polarised): 59 s on 16 vCPUs (AMD EPYC).", "Together these used 3.3 vCPU-hours."]}}